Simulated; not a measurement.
{"formula": "Hg4CdS5", "space_group": "P3m1", "property": "band gap under pressure", "method": {"name": "r²SCAN+rVV10, from cells of slightly less and more volume with the shape and atoms relaxed, at 0 K", "program": "dft", "known_error": "In our tests of r²SCAN on nine mostly stiff crystals without moments, the gap's dE/d ln V was on average 1.0 eV from the measured one and its dE/dP 7 meV per GPa, though a soft crystal's error per GPa can be many times that."}, "caution": "Some of these results are doubtful; see the notes after them.", "structure": {"cell": {"a": 4.165, "c": 33.946}, "sites": [["Hg", "1a", 0, 0, 0], ["Hg", "1a", 0, 0, 0.1988], ["Hg", "1a", 0, 0, 0.3979], ["Hg", "1a", 0, 0, 0.5987], ["Hg", "1a", 0, 0, 0.7994], ["Hg", "1b", "1/3", "2/3", 0.4984], ["Hg", "1b", "1/3", "2/3", 0.6991], ["Hg", "1b", "1/3", "2/3", 0.8998], ["Cd", "1b", "1/3", "2/3", 0.1], ["Cd", "1b", "1/3", "2/3", 0.2989], ["S", "1a", 0, 0, 0.1235], ["S", "1a", 0, 0, 0.3225], ["S", "1a", 0, 0, 0.5233], ["S", "1a", 0, 0, 0.724], ["S", "1a", 0, 0, 0.9247], ["S", "1b", "1/3", "2/3", 0.025], ["S", "1b", "1/3", "2/3", 0.224], ["S", "1b", "1/3", "2/3", 0.423], ["S", "1b", "1/3", "2/3", 0.6237], ["S", "1b", "1/3", "2/3", 0.8244]], "relaxed_in": "r²SCAN+rVV10", "starting_structure": "a calculated one from the Alexandria database"}, "values": {"gap_slope_with_pressure_meV_per_GPa": 20.6, "gap_slope_with_log_volume_eV": -1.27, "least_direct_gap_slope_with_log_volume_eV": -1.27, "hydrostatic_bulk_modulus_GPa": 61.8}, "ground_state": {"method": "r²SCAN+rVV10", "program": "dft", "energy_above_hull_meV_per_atom": 36, "band_gap_eV": 0.07, "band_gap_with_spin_orbit_eV": 0.0, "magnetic_order": "none"}, "notes_on_the_results": {"notes": ["With 1% less and more volume (steps of 0.01 in ln V), and the shape and atoms relaxed, the pressure changes by +0.63 and −0.60 GPa, which is a bulk modulus of 61.8 GPa. Each 1% of volume changes a by 0.34% and c by 0.33%.", "The r²SCAN+rVV10 gap changes by +13 meV when squeezed and by −13 meV when stretched, so dE/d ln V is −1.27 eV and dE/dP is 20.6 meV per GPa.", "The gap stays direct, so the least direct gap has nearly the same slope.", "Spin–orbit coupling closes the gap in r²SCAN+rVV10, so these values, which leave it out, may be far off.", "The remaining notes are on the crystal's structure and ground state.", "In r²SCAN+rVV10, a gap as narrow as this crystal's is often half the real one, or less."]}, "run_times": {"this_property": ["r²SCAN+rVV10 relaxation in a fixed cell, 5 runs (20 atoms, 225 k-points): from 26 s (1 step) to 71 s (5 steps) on 16 vCPUs (AMD EPYC), summing to 3.9 min.", "r²SCAN+rVV10 single point with band energies, 3 runs (20 atoms, 144 k-points, bands at 64 k-points): 32 to 44 s each on 16 vCPUs (AMD EPYC), summing to 1.9 min.", "Together these used 92 vCPU-minutes."]}}